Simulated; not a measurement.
{"formula": "LaPuNBr3", "space_group": "C2/m", "property": "Bader charges", "method": {"name": "r²SCAN+rVV10, with Bader's analysis of the density", "program": "our DFT code", "known_error": "In our tests on over 100 crystals, our DFT code's and VASP's mean charges of an element differed by 0.01 e in the median, and by about 0.3 e at most, in perchlorates, where our DFT code's match a calculation with all the electrons."}, "notes": ["Sites are numbered by element in the order of the structure's list, and are given only where an element's atoms differ by 0.05 e or more.", "A Bader charge is not an oxidation state: in a salt it's usually smaller, and in an alloy it also counts how the atoms share the space.", "Our own script averages the atoms' charges, and gives any maximum of the density on a bond between two like atoms of a non-metal or metalloid to those atoms.", "The values leave out spin–orbit coupling.", "The remaining notes are on the crystal's structure and ground state.", "A partly filled 5f shell has several states in r²SCAN, and a calculation can end in one that is up to 0.1 eV per atom above the lowest, with another gap and another ranking of the magnetic orders.", "r²SCAN puts the filled 5f levels of plutonium too high and the empty ones too low, so the real gap may be much wider than r²SCAN's, as it was by 1.5 to 2 eV in our tests of three dioxides.", "With spin–orbit coupling a gap in r²SCAN+rVV10 is usually too narrow, so it needn't be nearer the real one than the gap without.", "r²SCAN+rVV10 can choose the wrong magnetic order, or give one to a crystal that really has none."], "caution": "The crystal's structure or ground state is in some doubt; see the notes after the results.", "structure": {"cell": {"a": 16.71, "b": 4.079, "c": 11.07, "beta": 118.68}, "sites": [["La", "4i", 0.1325, 0, 0.2874], ["Pu", "4i", 0.4157, 0, 0.047], ["N", "4i", 0.4311, 0, 0.8536], ["Br", "4i", 0.0567, 0, 0.7394], ["Br", "4i", 0.2271, 0, 0.1134], ["Br", "4i", 0.3423, 0, 0.4842]], "relaxed_in": "r²SCAN+rVV10", "starting_structure": "a calculated one from the Open Quantum Materials Database"}, "values": {"mean_charges_e": {"La": 1.95, "Pu": 1.8, "N": -1.68, "Br": -0.69}, "charges_of_unlike_sites_e": {"Br1": -0.67, "Br2": -0.69, "Br3": -0.72}, "mean_basin_volumes_Å3": {"La": 21.0, "Pu": 20.9, "N": 16.9, "Br": 35.3}}, "ground_state": {"method": "r²SCAN+rVV10", "program": "our DFT code", "energy_above_hull_meV_per_atom": 16, "magnetic_order": "antiferromagnetic"}, "notes_on_the_results": {"notes": ["The remaining notes are on the crystal's structure and ground state.", "The crystal's strongest bonds, judged by their lengths, formed layers before its relaxation, and now form a three-dimensional network.", "The ground state's moments on plutonium are the spins alone, without the orbital moments that spin–orbit coupling brings. The real moments on plutonium, and their order, may be quite different, or they may vanish."]}, "run_times": {"this_property": ["Our DFT code, r²SCAN+rVV10 single point with Bader charges (24 atoms, 72 k-points, spin-polarised): 26 min on 16 vCPUs (Intel Xeon)."]}}